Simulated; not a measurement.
{"formula": "NiPtBi", "space_group": "P-3m1", "property": "plasma frequency and Fermi velocity", "method": {"name": "r²SCAN+rVV10", "program": "The DFT code and BoltzTraP2 26.3.1", "known_error": "In our tests on 28 metals, its plasma frequencies missed the measured ones by 13% in the median and were mostly too high, most of all in the magnets Fe and FeSn, at 1.7 and 2.6 times the measured."}, "notes": ["BoltzTraP2 interpolated the bands from 202 irreducible k-points. The sums over the Fermi surface are at 300 K, without spin–orbit coupling. The plasma frequency is Drude's, unscreened. All electrons are taken to have one mean free path λ, which isn't calculated. Correlations that make electrons heavier are left out.", "These are the figures of the magnetic order that is given, and can change much with that order."], "caution": "The crystal's structure or ground state is in some doubt; see the notes after the results.", "structure": {"cell": {"a": 4.04, "c": 8.304}, "sites": [["Ni", "2d", "1/3", "2/3", 0.0158], ["Pt", "2c", 0, 0, 0.1591], ["Bi", "2d", "1/3", "2/3", 0.6715]], "relaxed_in": "r²SCAN+rVV10", "starting_structure": "a calculated one from the Alexandria database"}, "values": {"plasma_frequency_eV": 3.88, "rms_fermi_velocity_1e5_m_per_s": 4.41, "resistivity_times_mean_free_path_1e-16_ohm_m2": 16.7, "lowest_plasma_frequency_eV": 2.74, "highest_plasma_frequency_eV": 4.33, "resistivity_times_mean_free_path_along_best_axis_1e-16_ohm_m2": 13.8, "resistivity_times_mean_free_path_along_worst_axis_1e-16_ohm_m2": 29.6, "spin_polarisation_of_current_percent": 52}, "ground_state": {"method": "r²SCAN+rVV10", "program": "dft", "energy_above_hull_meV_per_atom": 109, "magnetic_order": "ferromagnetic", "kind_of_order_is_decided_in_this_method": false}, "notes_on_the_results": {"notes": ["The plasma frequency is 4.33 eV in the ab plane and 2.74 along c, with a root mean square of 3.88.", "The resistivity times λ is 13.8 × 10⁻¹⁶ Ω m² in the ab plane and 29.6 along c, with a harmonic mean of 16.7.", "The mean plasma frequency is 3.37 eV for the majority spin and 1.91 eV for the minority spin, which add in squares. In these sums the two spins have 0.26 and 0.32 states per eV and atom, with root-mean-square velocities of 5.74 and 2.92 × 10⁵ m/s. With one relaxation time, the current's spin polarisation is 52%, in favour of the majority spin.", "The remaining notes are on the crystal's structure and ground state.", "The magnetic order is undecided, since the lowest states are too close to rank with confidence. DFT often gives a metal weak moments that the real one lacks, so this one's may not be real."]}, "run_times": {"this_property": ["r²SCAN+rVV10 single point with band energies, 3 runs (6 atoms, 882 k-points, spin-polarised): from 14 s (bands at 98 k-points) to 53 s (bands at 202 k-points) on 16 vCPUs, summing to 85 s.", "BoltzTraP2, band interpolation and Boltzmann transport, 2 runs (6 atoms, 13 bands): 12 s (98 irreducible k-points) and 14 s (202 irreducible k-points) on 4 vCPUs (AMD EPYC).", "Together these used 24 vCPU-minutes."]}}